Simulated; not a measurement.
{"formula": "Ti2Co", "space_group": "Fd-3m", "property": "a calculation that gave no result", "of": {"calculation": "a slab", "settings": {"faces": 3, "most_electrons": 2100, "hybrid_electrons": 1200, "states": true, "thickness": 12, "hybrid": false}, "face": "(1 0 0)", "cut": "2 of 3"}, "method": {"name": "a slab, for the crystal as relaxed in r²SCAN", "program": "dft"}, "notes": ["The remaining notes are on the crystal's structure and ground state.", "r²SCAN puts the magnetic metals Cr, Fe and Co too low in energy beside many of their compounds, so one that has been made can seem unstable, most of all where that element is among its competing phases."], "caution": "The crystal's structure or ground state is in some doubt; see the notes after the results.", "structure": {"origin_choice": 2, "cell": {"a": 11.191}, "sites": [["Ti", "16c", 0, 0, 0], ["Ti", "48f", 0.4381, 0.125, 0.125], ["Co", "32e", 0.215, 0.215, 0.215]], "relaxed_in": "r²SCAN", "starting_structure": "a calculated one from the Materials Project"}, "ground_state": {"method": "r²SCAN", "program": "dft", "energy_above_hull_meV_per_atom": 65, "magnetic_order": "antiferromagnetic"}, "notes_on_the_results": {"notes": ["The slab of (1 0 0) gave no values. A run needed more time or memory than it was given.", "The remaining notes are on the crystal's structure and ground state.", "Another structure of this formula, one built by analogy with a form of Ti₂Rh, in space group I4/mmm, lies 51 meV per atom below the crystal.", "DFT often gives a metal weak moments that the real one lacks, so this one's may not be real."]}, "run_times": {"this_calculation": ["The learned potential PET-OMat, first guess at the structure, which DFT may not use (24 atoms): 8 s on 4 vCPUs (AMD EPYC).", "The learned potential PET-OMat, screening and relaxations of candidate slabs, 3 runs (at most 96 atoms): from 97 s (1 face) to 2.9 min (5 faces) on 16 vCPUs, summing to 6.5 min.", "r²SCAN relaxation in a fixed cell, with its SCF unconverged, 6 runs (spin-polarised, cell with vacuum): from 9.4 min (48 atoms, 25 k-points) to 7.4 h (96 atoms, 15 k-points) on 16 vCPUs (AMD EPYC), summing to 23 h.", "r²SCAN relaxation in a fixed cell (48 atoms, 25 k-points, spin-polarised, cell with vacuum, 6 steps): 47 min on 32 vCPUs (AMD EPYC).", "r²SCAN relaxation in a fixed cell, 2 runs (spin-polarised, cell with vacuum, 7 steps): 28 min (48 atoms, 25 k-points) and 2.7 h (72 atoms, 20 k-points) on 16 vCPUs (AMD EPYC).", "r²SCAN single point, 6 runs (spin-polarised): from 11 min (24 atoms, 539 k-points) to 2.1 h (72 atoms, 35 k-points, cell with vacuum) on 16 vCPUs, summing to 4.2 h.", "r²SCAN relaxation in a fixed cell, out of memory, 3 runs (spin-polarised, cell with vacuum): from 4 s (96 atoms, 15 k-points) to 4 s (72 atoms, 20 k-points) on 32 vCPUs (AMD EPYC), summing to 12 s.", "r²SCAN relaxation in a fixed cell, unfinished (96 atoms, 15 k-points, spin-polarised, cell with vacuum): 5.0 h on 16 vCPUs (AMD EPYC).", "Together these used 593 vCPU-hours."]}}